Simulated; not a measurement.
{"formula": "In3Sb", "space_group": "P6_3/mmc", "property": "relaxed structure and formation energy", "method": {"name": "r²SCAN+rVV10", "program": "dft"}, "notes": ["A learned potential took the relaxation's first steps, and DFT finished it. No distortion of lower symmetry was looked for, except any that an order of spins or orbitals brings, so the crystal may be unstable against one.", "The values with spin–orbit coupling rest on a further run, with no atom moved. All the others leave it out.", "The hull is built from a list of measured and predicted phases of these elements, in the same method. Most of those were relaxed by a learned potential and then loosely by DFT, which in a few left the potential's cell as it was.", "The states at the Fermi level are averaged over about 0.1 eV.", "The formation energy is relative to fcc In and rhombohedral Sb."], "structure": {"cell": {"a": 6.954, "c": 5.137}, "sites": [["In", "6h", 0.8343, 0.6686, 0.25], ["Sb", "2c", "1/3", "2/3", 0.25]], "relaxed_in": "r²SCAN+rVV10", "before_relaxation": {"source": "a calculated one from the Alexandria database", "space_group": "P6_3/mmc", "cell": {"a": 7.061, "c": 5.213}, "sites": [["In", "6h", 0.8329, 0.6658, 0.25], ["Sb", "2c", "1/3", "2/3", 0.25]]}}, "values": {"formation_energy_eV_per_atom": 0.037, "energy_above_hull_meV_per_atom": 137, "cohesive_energy_eV_per_atom": 2.65, "band_gap_eV": 0.0, "states_at_fermi_level_per_eV_per_atom": 0.28, "unenhanced_sommerfeld_coefficient_mJ_per_K2_per_mol_of_atoms": 0.66, "density_g_per_cm3": 7.2, "volume_Å3_per_atom": 26.9, "magnetic_order": "none", "formation_energy_with_spin_orbit_eV_per_atom": 0.038, "band_gap_with_spin_orbit_eV": 0.0, "states_at_fermi_level_with_spin_orbit_per_eV_per_atom": 0.29, "dimensions_of_bonding": 3, "is_polar": false, "nearest_neighbours_Å": {"In–In": 3.25, "In–Sb": 3.27}, "neighbours": {"In": "8 In (4 at 3.25, 2 at 3.46 and 2 at 3.50 Å) and 4 Sb (2 at 3.27 and 2 at 3.48 Å) [anticuboctahedron]", "Sb": "12 In (6 at 3.27 and 6 at 3.48 Å) [anticuboctahedron]"}, "lowest_mixture_of_other_formulas": [{"formula": "InSb", "space_group": "F-43m", "share_of_atoms": 0.5, "formation_energy_eV_per_atom": -0.201, "structure_is_from": "the Materials Project"}, {"formula": "In", "share_of_atoms": 0.5}], "energy_above_that_mixture_meV_per_atom": 137}, "notes_on_the_results": {"notes": ["Another structure of this formula, one from the Materials Project in space group Pm-3m, lies 15 meV per atom above the crystal.", "No moments survive from a start with parallel spins.", "Its electrons could fill whole bands, but these overlap the next by at least 1.87 eV."], "on_the_method": {"known_error": "On compounds with a large volume per atom in our tests, it missed measured formation enthalpies by 0.06 eV per atom and volumes by 1.7% on average. Its competing phases and elements may have used any of our builds. Put on one zero, their energies agreed within 0.13 meV per atom in nine of ten, but about one magnetic run in fifty ended in another state."}}, "run_times": {"relaxation_and_ground_state": ["The learned potential PET-MAD, first guess at the structure, which DFT may not use (8 atoms): 9 s on 4 vCPUs (AMD EPYC).", "r²SCAN+rVV10 single point, 4 runs (8 atoms): from 6 s (175 k-points, spin-polarised, light settings) to 13 s (490 k-points) on 4 vCPUs (Intel Xeon), summing to 36 s.", "r²SCAN+rVV10 relaxation, 2 runs (8 atoms): 11 s (490 k-points, 6 steps) and 15 s (189 k-points, 7 steps) on 16 vCPUs.", "r²SCAN+rVV10 single point with band energies (8 atoms, 288 k-points, bands at 116 k-points): 8 s on 16 vCPUs (Intel Xeon).", "r²SCAN+rVV10 single point with density of states (8 atoms, 150 k-points, 1,200-point k-mesh for the density of states): 15 s on 16 vCPUs (Intel Xeon).", "r²SCAN+rVV10+SOC single point with density of states (8 atoms, 150 k-points, 1,200-point k-mesh for the density of states): 22 s on 16 vCPUs (Intel Xeon).", "Together these used 22 vCPU-minutes."]}}